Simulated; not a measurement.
{"formula": "CuMgP4O12", "space_group": "C2/c", "property": "effective masses", "method": {"name": "r²SCAN without spin–orbit coupling or phonons, as the bare bands' conductivity masses, averaged over each edge's carriers at 300 K", "program": "The DFT code and BoltzTraP2 26.3.1", "known_error": "We have no test on magnets or on bands as narrow as its electrons' and holes', whose masses depend strongly on the functional, and whose real carriers often hop as small polarons."}, "notes": ["A carrier's mass is the harmonic mean over directions.", "The distance to the next band is the least at one k-point, among the states within 0.1 eV of the edge.", "A density-of-states mass is that of one band with both spins which would hold as many carriers.", "The moments are held in their order, which a real crystal may have lost at 300 K. Another order, even of nearly the same energy, can halve or double a heavy mass.", "Values are capped at 50 mₑ. A heavier mass is only rough, and the interpolation's noise can make it far too light.", "Coordinates of k are in the reciprocal axes of the conventional cell.", "The remaining notes are on the crystal's structure and ground state.", "r²SCAN can choose the wrong magnetic order, or give one to a crystal that really has none."], "caution": "Some of these results are doubtful; see the notes after them.", "structure": {"cell": {"a": 11.575, "b": 8.355, "c": 9.914, "beta": 119.07}, "sites": [["Cu", "4c", 0.25, 0.25, 0], ["Mg", "4e", 0, 0.5464, 0.25], ["P", "8f", 0.0103, 0.238, 0.4787], ["P", "8f", 0.1959, 0.0107, 0.7078], ["O", "8f", 0.037, 0.3767, 0.4076], ["O", "8f", 0.054, 0.2648, 0.9216], ["O", "8f", 0.0734, 0.1086, 0.1515], ["O", "8f", 0.1461, 0.1457, 0.5774], ["O", "8f", 0.1935, 0.4264, 0.7993], ["O", "8f", 0.2193, 0.0772, 0.8572]], "relaxed_in": "r²SCAN", "starting_structure": "a calculated one from the Materials Project"}, "values": {"electron_mass_mₑ": "over 50", "electron_masses_by_direction_mₑ": {"at 6° from the normal to the bc plane": "over 50", "at 6° from c": "over 50", "along b": "over 50"}, "electron_density_of_states_mass_mₑ": 17, "effective_density_of_conduction_states_at_300_K_per_cm3": 1.7e+21, "conduction_bottom_at": "near k = (0.43, 0, 0.15)", "distance_to_the_next_conduction_band_of_its_spin_eV": 0.0, "distance_to_the_conduction_bottom_of_the_other_spin_eV": 3.76, "hole_mass_mₑ": 9.3, "hole_masses_by_direction_mₑ": {"at 4° from c": 5.6, "along b": 8.1, "at 4° from the normal to the bc plane": 47}, "hole_density_of_states_mass_mₑ": 5.7, "effective_density_of_valence_states_at_300_K_per_cm3": 3.4e+20, "valence_top_at": "Γ", "distance_to_the_next_valence_band_of_its_spin_eV": 0.0, "distance_to_the_valence_top_of_the_other_spin_eV": 0.58}, "ground_state": {"method": "r²SCAN", "program": "dft", "energy_above_hull_meV_per_atom": 4, "magnetic_order": "ferromagnetic", "kind_of_order_is_decided_in_this_method": false}, "notes_on_the_results": {"notes": ["Electrons, whose edge lies at a point near k = (0.43, 0, 0.15): 63 mₑ at 6° from the normal to the bc plane, 91 at 6° from c and 110 along b, with a harmonic mean of 84. Their density-of-states mass, that of one band with both spins which would hold as many carriers as all their valleys do, is 16.6 mₑ. At the edge's own wavevector, the next band of its spin lies 0.05 eV higher. Among the states within 0.1 eV of the edge, that vertical distance falls to zero. The other spin's edge lies about 3.76 eV higher.", "The gap of these bands, 1.23 eV, is well under HSE06's, 4.20, but HSE06 can overstate the gaps of such compounds, so either may be the nearer.", "The remaining notes are on the crystal's structure and ground state.", "The magnetic order is undecided, since the lowest states are too close to rank with confidence.", "Without a U, the gap in r²SCAN of a compound with moments on an open d shell can be several times too narrow."]}, "run_times": {"this_property": ["r²SCAN single point with band energies, 6 runs (36 atoms, 128 k-points, spin-polarised): from 29 s (bands at 1 k-point) to 2.8 min (bands at 320 k-points) on 16 vCPUs (AMD EPYC), summing to 8.8 min.", "BoltzTraP2, band interpolation and Boltzmann transport (36 atoms, 4 bands, 214 irreducible k-points): 5 s on 4 vCPUs (AMD EPYC).", "Together these used 2.4 vCPU-hours."]}}